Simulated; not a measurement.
{"formula": "Sr2Al(CO3)F5", "space_group": "P2_1/c", "property": "lattice thermal conductivity", "of": {"temperature_K": 300}, "method": {"name": "the phonons' Boltzmann equation with three-phonon, four-phonon and isotope scattering, and wave-like tunnelling between branches, on forces from r²SCAN", "program": "The DFT code, phono3py 4.13 and FourPhonon 1.3, with our own scripts for the force constants", "known_error": "In our test of r²SCAN near 300 K on 44 crystals that are bonded in three dimensions, it lay typically 13% above single crystals' measured values and 50% above polycrystals', and one in ten was off by a factor of 2."}, "notes": ["The conductivity is a mean over directions, for the perfect lattice as it is at 0 K, whether or not that survives to this temperature.", "The force constants were fitted to the forces in 70 randomly displaced supercells, with Born charges found by perturbation theory with r²SCAN.", "The strongest bonds set the cubic forces' share, which says little of a loosely held atom.", "The carriers' medians are weighted by the heat that each mode carries, and that of the free path needn't be the product of the other two. These medians follow whichever modes still carry the heat, so more scattering can raise them.", "Branches are counted from the lowest at each wavevector.", "The phonons' mesh has 105 wavevectors, and a listed mode's share of the heat is that of all its equivalent wavevectors together. The modes nearest Γ also stand for the longer waves that the mesh misses, so their shares, and those of the lowest frequencies, depend on the mesh.", "Tunnelling between branches is in the conductivity, and is left out of the shares of the heat and of the medians.", "An element's sites are numbered in the order in which the structure lists them.", "Wavevectors q are in the reciprocal axes of the conventional cell.", "The remaining notes are on the crystal's structure and ground state.", "The gap in r²SCAN is typically 20 to 30% too narrow, by our tests."], "values": {"conductivity_W_per_m_K": 1.7, "conductivity_by_axis_W_per_m_K": {"a": 1.6, "b": 1.5, "c": 1.8}, "isotopically_pure_conductivity_W_per_m_K": 1.7, "conductivity_in_100_nm_grains_W_per_m_K": 1.4, "conductivity_by_axis_within_one_100_nm_grain_W_per_m_K": {"a": 1.4, "b": 1.2, "c": 1.6}, "frequency_below_which_heat_is_carried_in_100_nm_grains_cm-1": {"50%": 50, "90%": 146}, "percent_of_heat_by_the_lowest_three_branches_in_100_nm_grains": 57, "lattice_thermal_diffusivity_mm2_per_s": 0.69, "isochoric_heat_capacity_MJ_per_m3_K": 2.4, "heat_carriers": {"median_free_path_nm": 21, "median_speed_km_per_s": 2.8, "median_lifetime_ps": 6.4, "percent_of_heat_capacity_that_carries_half_the_heat": 0.43}, "frequency_below_which_heat_is_carried_cm-1": {"50%": 46, "90%": 125}, "percent_of_heat_by_frequency_cm-1": {"0 to 50": 58, "50 to 75": 18, "75 to 100": 9, "100 to 125": 5, "125 to 150": 2, "150 to 175": 2, "175 to 200": 1, "200 to 225": 1, "over 225": 4}, "percent_of_heat_by_branch": {"1": 25, "2": 26, "3": 13, "4": 2, "5": 9, "6": 1, "7 to 144": 25}, "modes_that_carry_the_most_heat": [{"branch": 3, "at": "q = (0, 1/5, 0)", "equivalent_wavevectors": 2, "frequency_cm-1": 36, "speed_km_per_s": 4.5, "lifetime_ps": 16, "percent_of_heat": 5.8}, {"branch": 2, "at": "q = (1/7, 0, 0)", "equivalent_wavevectors": 2, "frequency_cm-1": 30, "speed_km_per_s": 3.4, "lifetime_ps": 17, "percent_of_heat": 4.2}, {"branch": 2, "at": "q = (0, 1/5, 1/3)", "equivalent_wavevectors": 4, "frequency_cm-1": 38, "speed_km_per_s": 3.5, "lifetime_ps": 8.6, "percent_of_heat": 3.7}, {"branch": 2, "at": "q = (1/7, 1/5, 0)", "equivalent_wavevectors": 4, "frequency_cm-1": 34, "speed_km_per_s": 3.3, "lifetime_ps": 9.6, "percent_of_heat": 3.5}, {"branch": 1, "at": "q = (0, 1/5, 1/3)", "equivalent_wavevectors": 4, "frequency_cm-1": 35, "speed_km_per_s": 3.3, "lifetime_ps": 9.4, "percent_of_heat": 3.4}, {"branch": 3, "at": "q = (1/7, 0, 0)", "equivalent_wavevectors": 2, "frequency_cm-1": 48, "speed_km_per_s": 4.6, "lifetime_ps": 7.8, "percent_of_heat": 3.3}, {"branch": 1, "at": "q = (1/7, 1/5, 0)", "equivalent_wavevectors": 4, "frequency_cm-1": 26, "speed_km_per_s": 2.3, "lifetime_ps": 18, "percent_of_heat": 3.3}, {"branch": 2, "at": "q = (0, 1/5, 0)", "equivalent_wavevectors": 2, "frequency_cm-1": 26, "speed_km_per_s": 3.3, "lifetime_ps": 15, "percent_of_heat": 2.8}], "heat_capacity_weighted_anharmonic_linewidth_percent_of_frequency": 3.9, "cubic_forces_at_classical_thermal_displacements_percent_of_harmonic": 14, "four_phonon_percent_of_heat_carrying_phonons_scattering": 13, "tunnelling_percent_of_conductivity": 28}, "structure": {"cell": {"a": 5.466, "b": 8.672, "c": 13.449, "beta": 105.09}, "sites": [["Sr", "4e", 0.1936, 0.1099, 0.4023], ["Sr", "4e", 0.1949, 0.6394, 0.4112], ["Al", "4e", 0.3016, 0.6286, 0.6685], ["C", "4e", 0.3254, 0.1254, 0.6403], ["O", "4e", 0.0905, 0.1214, 0.589], ["O", "4e", 0.3808, 0.1298, 0.7391], ["O", "4e", 0.4971, 0.1247, 0.5906], ["F", "4e", 0.0115, 0.1285, 0.9304], ["F", "4e", 0.1706, 0.7251, 0.2336], ["F", "4e", 0.1762, 0.0277, 0.2266], ["F", "4e", 0.3884, 0.722, 0.0893], ["F", "4e", 0.4086, 0.0073, 0.0869]], "relaxed_in": "r²SCAN", "starting_structure": "a measured one from the Crystallography Open Database"}, "ground_state": {"method": "r²SCAN", "program": "dft", "energy_above_hull_meV_per_atom": 0, "magnetic_order": "none"}, "notes_on_the_results": {"notes": ["The conductivity would be 13% higher without four-phonon scattering, and unchanged in the relaxation-time approximation.", "Our own correction for the longest sound waves, which phono3py's mesh samples poorly, gives 16% of the conductivity.", "The grains' walls are taken to scatter every phonon. The conductivity in grains includes 0.46 W/(m K) of tunnelling, which was calculated again with the walls' scattering added to the modes' widths. The values by axis within one grain include tunnelling.", "Tunnelling isn't calculated again for the mean values without four-phonon scattering and with one isotope of each element, but is held at 0.46 W/(m K).", "By the fitted force constants, the lowest optical mode at Γ is 46 cm⁻¹, moving the atoms mostly along b, with 60% of its kinetic energy on Sr (36% on Sr1 and 24% on Sr2), 26% on F and 10% on O; and the lowest mode of the waves that double the cell, at q = (0, 0, 1/2), is 27 cm⁻¹, moving the atoms mostly along b, with 51% of its kinetic energy on Sr (29% on Sr1 and 22% on Sr2), 26% on F and 13% on O. Under 40 cm⁻¹ the fit can be off by tens of cm⁻¹, and can hide a weak instability. A mode can be low because its atoms are heavy, so these shares needn't show which atom is held most loosely.", "A separate calculation of its harmonic spectrum, by frozen waves, found no imaginary mode at its own wavevectors."]}, "run_times": {"this_property": ["Drawing of randomly displaced supercells: 7 s on 4 vCPUs (Intel Xeon).", "r²SCAN single point, 74 runs: from 13 s (144 atoms, 2 k-points) to 60 s (240 atoms, 4 k-points) on 16 vCPUs (AMD EPYC), summing to 33 min.", "r²SCAN DFPT permittivity and Born charges with their ground state (48 atoms, 20 k-points, further k-points of its own for the field's response): 40 s on 16 vCPUs (AMD EPYC).", "phono3py and FourPhonon, phonon Boltzmann transport with three-phonon scattering and randomly sampled four-phonon processes, after a fit of force constants to given forces (48 atoms, 105 three-phonon q-points): 27 min on 16 vCPUs (AMD EPYC).", "Together these used 16 vCPU-hours."]}}